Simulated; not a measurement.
{"formula": "ZrRh4Al5", "space_group": "P4/mmm", "property": "electric field gradients and quadrupole couplings", "method": {"name": "r²SCAN", "program": "dft", "known_error": "In our tests on 74 crystals, 83 quadrupole couplings of various elements lay typically 10% from the measured ones, and within 25% four times in five, though small ones can be far off."}, "notes": ["The gradients are for atoms at rest. Vzz is the tensor's principal value of largest size. A coupling is the size of eQVzz/h, for the isotope's tabulated quadrupole moment Q (Stone, IAEA, INDC(NDS)-0833, 2021). A site's number counts its element's sites in the structure's order."], "caution": "Some of these results are doubtful; see the notes after them.", "structure": {"cell": {"a": 2.979, "c": 16.152}, "sites": [["Zr", "1a", 0, 0, 0], ["Rh", "2g", 0, 0, 0.2228], ["Rh", "2g", 0, 0, 0.4079], ["Al", "1d", 0.5, 0.5, 0.5], ["Al", "2h", 0.5, 0.5, 0.1303], ["Al", "2h", 0.5, 0.5, 0.3142]], "relaxed_in": "r²SCAN", "starting_structure": "a calculated one from the Alexandria database"}, "values": {"sites": {"Zr": {"Vzz_1e21_V_per_m2": 3.91, "asymmetry": 0.0, "isotope": "91Zr", "quadrupole_coupling_size_MHz": 16.6, "highest_NQR_line_MHz": 4.99}, "Rh1": {"Vzz_1e21_V_per_m2": 0.73, "asymmetry": 0.0}, "Rh2": {"Vzz_1e21_V_per_m2": -0.9, "asymmetry": 0.0}, "Al1": {"Vzz_1e21_V_per_m2": 0.05, "asymmetry": 0.0, "Vzz_axis": "along c", "isotope": "27Al", "quadrupole_coupling_size_MHz": 0.165, "highest_NQR_line_MHz": 0.05}, "Al2": {"Vzz_1e21_V_per_m2": -1.55, "asymmetry": 0.0, "Vzz_axis": "along c", "isotope": "27Al", "quadrupole_coupling_size_MHz": 5.51, "highest_NQR_line_MHz": 1.65}, "Al3": {"Vzz_1e21_V_per_m2": -0.08, "asymmetry": 0.0, "Vzz_axis": "along c", "isotope": "27Al", "quadrupole_coupling_size_MHz": 0.271, "highest_NQR_line_MHz": 0.081}}}, "ground_state": {"method": "r²SCAN", "program": "dft", "energy_above_hull_meV_per_atom": 26, "magnetic_order": "none"}, "notes_on_the_results": {"notes": ["By Löwdin's projections, Al1's p orbital along the axis of Vzz holds 0.72 electrons, and the two across it 0.72 each on average; Al2's p orbital along the axis of Vzz holds 0.82 electrons, and the two across it 0.72 each on average; Al3's p orbital along the axis of Vzz holds 0.72 electrons, and the two across it 0.72 each on average. These counts move charge from anions to cations, so they compare only between sites with like neighbours, and to about 0.03 electron. In our tests an imbalance of under 0.2 electron followed the gradient poorly.", "At Zr, Rh1 and Rh2, a coarser mesh of k-points may change the gradient by up to a quarter, or by 0.04 × 10²¹ V/m² where it is small."]}, "run_times": {"this_property": ["r²SCAN single point with electric field gradients (10 atoms, 2,888 k-points): 13 s on 16 vCPUs (AMD EPYC).", "r²SCAN single point with electric field gradients (10 atoms, 1,350 k-points): 20 s on 4 vCPUs (AMD EPYC).", "r²SCAN single point (10 atoms, 576 k-points): 12 s on 4 vCPUs (AMD EPYC).", "Together these used 5.6 vCPU-minutes."]}}